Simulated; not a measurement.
{"formula": "MnMoO4", "space_group": "P2/c", "property": "the electronic and static permittivities, Born charges and optical vibrations at Γ", "method": {"name": "the dielectric response, starting from the crystal as relaxed in revPBE", "program": "our DFT code", "run_in": "revPBE", "as_run": ["Our DFT code calculated the response to a field and the vibrations at Γ by perturbation theory in revPBE, for the relaxed crystal, in its magnetic order."], "by_quantity": ["birefringence: revPBE, of the electrons alone, at long wavelengths; in size", "refractive index: revPBE, of the electrons alone, at long wavelengths"], "in_general": "Perturbation theory gives the electronic permittivity and, except in most magnets, the Born charges. Where it can't take the ground state's functional, another stands in. Harmonic vibrations give the ions' part. Against measurements, r²SCAN's electronic permittivity was typically 5% off (HSE06's 2%), at worst 31% high or 66% low, and the top frequency 3%. Across 120 crystals, r²SCAN's static permittivity was typically 4% off below 20, and 21% above. Our DFT code gives the electrons' response and force constants. A repeat uses VASP. Our own scripts take slopes where runs give only forces or Berry phases, impose symmetry and sum rules, find the modes, and apply Gonze and Lee's formulas.", "caveats": ["In our tests r²SCAN's ε∞ was 7% above measurement in GaAs, but 29% in Cu₂O, whose band edge has d states.", "This is the dense wolframite form. The usual form is in C2/m, and is calculated apart."]}, "notes": ["Our DFT code calculated the response to a field and the vibrations at Γ by perturbation theory in revPBE, for the relaxed crystal, in its magnetic order."], "caution": "Some of these results are doubtful; see the notes after them.", "values": {"electronic_permittivity": 9.67, "static_permittivity": 24.3, "refractive_index": 3.11, "birefringence": 0.666, "lowest_optical_vibration_at_Γ_in_cm⁻¹": 82, "highest_vibration_at_Γ_without_the_longitudinal_shift_in_cm⁻¹": 741, "highest_vibration_at_Γ_with_the_longitudinal_shift_in_cm⁻¹": 760}, "structure": {"cell": {"a": 4.802, "b": 5.886, "c": 4.992, "beta": 90.8}, "sites": [["Mn", "2e", 0, 0.1874, 0.25], ["Mo", "2f", 0.5, 0.6844, 0.25], ["O", "4g", 0.2457, 0.1285, 0.5966], ["O", "4g", 0.2846, 0.3931, 0.056]], "relaxed_in": "revPBE", "starting_structure": "a calculated one from the Materials Project"}, "notes_on_the_results": {"notes": ["Electronic permittivity ε∞, with the ions held: 7.47 along b, and from 9.98 to 11.56 in the plane of a and c, with a mean of 9.67. Well below the gap and above the vibrations, the mean gives a refractive index of 3.110, and the birefringence is 0.666. In revPBE, whose gaps are usually too narrow, the least direct gap is only 1.07 eV, so the index and the figures that follow from it may be too large. In our tests r²SCAN's ε∞ was 7% above measurement in GaAs, but 29% in Cu₂O, whose band edge has d states.", "Born charges in e, as means over directions: Mn +2.78 (principal values +2.40, +2.55 and +3.39), Mo +6.31 (principal values +5.32, +5.68 and +7.93), O1 −2.05 (principal values −3.97, −1.30 and −0.89), O2 −2.49 (principal values −4.22, −2.35 and −0.91).", "Static permittivity, with the ions free and the cell held: 17.4 along b, and from 25.2 to 30.4 in the plane of a and c, with a mean of 24.3. Of the 14.7 that the ions add to the mean, 3.33 comes from the vibration at 230 cm⁻¹ (kinetic energy 72% O and 25% Mo), 2.08 from that at 145 cm⁻¹ (55% O and 37% Mn) and 1.92 from that at 189 cm⁻¹ (67% Mn and 25% O). The polar vibrations' mean frequency, weighted by what each adds and taken over inverse squares, is 212 cm⁻¹.", "Optical vibrations at Γ, without the longitudinal shift, run from 82 to 741 cm⁻¹, and number 33. The lowest one's kinetic energy is 62% Mo, 24% Mn and 14% O, and the highest one's 90% O. With the field that a long polar wave brings, the highest frequency in any direction is 760 cm⁻¹, and that vibration's kinetic energy is 79% O and 21% Mo."], "on_the_method": {"caveats": ["In revPBE, whose gaps are usually too narrow, the least direct gap is only 1.07 eV, so the index and the figures that follow from it may be too large."]}}, "run_times": {"this_calculation": ["Our DFT code, revPBE DFPT Γ-point phonons, permittivity and Born charges with their ground state (24 atoms, 80 k-points, 320-point k-mesh for the field's response in a reduced basis, spin-polarised): 17 min on 16 vCPUs (AMD EPYC)."]}}